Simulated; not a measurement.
{"formula": "Mn5Pd6Sn", "space_group": "P2/m", "property": "magnetic ground state among collinear orders", "method": {"name": "r²SCAN", "program": "dft", "known_error": "On metals of V to Ni other than oxides and halides in our tests, it told rightly whether a magnet has a net moment or is an antiferromagnet in 82 of 96, made strong magnets' net moments 14% too large on average, and gave moments to 13 of 22 that have no magnetic order. Its competing phases and elements may have used any of our builds. Put on one zero, their energies agreed within 0.13 meV per atom in nine of ten, but about one magnetic run in fifty ended in another state."}, "notes": ["The moments are spins alone, and a site's is that within a sphere whose radius is about 0.4 of its atom's shortest bond.", "A label such as Mn1 counts that element's sites, in the structure's order.", "The values with spin–orbit coupling rest on a further run, with no atom moved and the spins started along c. All the others leave it out.", "Plain r²SCAN's moments in the antiferromagnetic metals that we tested were about right where the measured ones are large, but 1 to 2 μB too high where those are about 2 μB or less. Plain r²SCAN also gives moments, small or large, to many metals that have no magnetic order.", "r²SCAN's large moments on Mn made several metals' volumes over 5% too large in our tests."], "caution": "Some of these results are doubtful; see the notes after them.", "values": {"magnetic_order": "antiferromagnetic", "kind_of_order_is_decided_in_this_method": true, "net_moment_μB_per_formula_unit": 0.0, "site_moments_μB": {"Mn1": [4.13, -4.13], "Mn2": [4.16, -4.16], "Mn3": [4.17, -4.17], "Pd2": [0.05, -0.05, 0.0]}, "with_spin_orbit": {"sizes_of_spin_moments_μB": {"Mn": 4.16}}, "without_it_on_the_same_k_points": {"sizes_of_spin_moments_μB": {"Mn": 4.16}}, "list_of_orders": [{"order": "the ground state's order (spins opposed in all of the Mn3–Mn3 pairs at 2.77 Å, all of the Mn2–Mn2 pairs at 2.84 Å, all of the Mn1–Mn2 pairs at 2.93 Å and half of the Mn2–Mn3 pairs at 2.93 Å)", "energy_meV_per_magnetic_atom": -92}, {"order": "spins opposed in all of the Mn3–Mn3 pairs at 2.77 Å, all of the Mn2–Mn2 pairs at 2.84 Å, all of the Mn1–Mn2 pairs at 2.93 Å and all of the Mn2–Mn3 pairs at 2.93 Å", "energy_meV_per_magnetic_atom": -67}, {"order": "spins opposed in all of the Mn3–Mn3 pairs at 2.77 Å, all of the Mn2–Mn2 pairs at 2.84 Å, all of the Mn1–Mn2 pairs at 2.93 Å and none of the Mn2–Mn3 pairs at 2.93 Å", "energy_meV_per_magnetic_atom": -61}, {"order": "parallel spins", "energy_meV_per_magnetic_atom": 0}]}, "structure": {"cell": {"a": 4.622, "b": 5.866, "c": 6.838, "beta": 96.9}, "sites": [["Mn", "1a", 0, 0, 0], ["Mn", "2m", 0.3382, 0, 0.6642], ["Mn", "2n", 0.3404, 0.5, 0.659], ["Pd", "2j", 0.5, 0.2441, 0], ["Pd", "4o", 0.1629, 0.2468, 0.3355], ["Sn", "1b", 0, 0.5, 0]], "relaxed_in": "r²SCAN", "starting_structure": "a calculated one from the Alexandria database"}, "ground_state": {"method": "r²SCAN", "program": "dft", "energy_above_hull_meV_per_atom": 34}, "notes_on_the_results": {"notes": ["By their coarse meshes of k-points, the list's energies can be several meV off.", "Spins are opposed in all of the Mn3–Mn3 pairs at 2.77 Å and in all of the Mn2–Mn2 pairs at 2.84 Å. The spins form (1 1 −2) layers 1.3 Å apart, two up and two down.", "This is the lowest state found from 47 collinear starts. The list's distances and energies, per Mn, are from rougher runs with fewer k-points, on one structure close to the final one. With the two compared states relaxed and with the full k-points, this state lies 73 meV per Mn below parallel spins. The list leaves out further states, from −58 up.", "In its magnetic order, a distortion shifts atoms by up to 0.02 Å, which is averaged out in the structure that is given."]}}